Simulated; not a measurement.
{"formula": "Sc3In", "space_group": "P6_3/mmc", "property": "sound speeds, the Debye temperature, and rough estimates of the thermal conductivity", "method": {"name": "Christoffel's equation for sound, starting from the crystal as relaxed in BLYP", "program": "dft", "run_in": "BLYP", "by_quantity": ["Debye temperature, longitudinal speed of sound, transverse speed of sound: BLYP, from the elastic constants"], "in_general": "The elastic constants, from strained cells in the ground state's own method, give the speeds and the Debye temperature. Cahill's model gives the conductivity of a glass, and Slack's formula a rough one for the crystal, with no scattering calculated and the anharmonicity guessed from Poisson's ratio. In our test on 51 measured crystals, with r²SCAN's elastic constants, Slack's was typically off by a factor of 2.6, either way. The ground state's own program gives the stresses. Our own scripts fit the elastic constants to them, and apply the published formulas."}, "values": {"longitudinal_sound_speed_of_a_polycrystal_in_km/s": 4.88, "shear_sound_speed_of_a_polycrystal_in_km/s": 2.78, "Debye_mean_of_the_sound_speeds_in_km/s": 3.09, "highest_sound_speed_in_any_direction_in_km/s": 4.94, "lowest_sound_speed_in_any_direction_in_km/s": 2.69, "acoustic_impedance_of_a_polycrystal_in_MRayl": 21.2, "Debye_temperature_from_the_elastic_constants_in_K": 319, "least_lattice_thermal_conductivity_at_300_K_by_Cahill's_model_in_W/(m_K)": 0.65, "lattice_thermal_conductivity_at_300_K_by_Slack's_formula_in_W/(m_K)": null}, "structure": {"cell": {"a": 6.464, "c": 5.285}, "sites": [["Sc", "6h", 0.8325, 0.665, 0.25], ["In", "2c", "1/3", "2/3", 0.25]], "relaxed_in": "BLYP", "starting_structure": "a measured one from the Crystallography Open Database"}, "notes_on_the_results": {"notes": ["Sound, from the elastic constants by the DFT code's BLYP: in a polycrystal 4.88 km/s lengthwise and 2.78 in shear, from a bulk modulus of 58.7 GPa, a shear modulus of 33.6 GPa and a density of 4.34 g/cm³. Its acoustic impedance is 21.2 MRayl.", "The three waves' speeds in km/s are 4.83, 2.92 and 2.69 along a; 4.81, 2.92 and 2.92 along c. Over all directions they range from 2.69 to 4.94.", "Debye temperature: 319 K, from a mean speed of 3.09 km/s, which is over the single crystal's directions and weights the slowest waves most.", "Cahill's model gives 0.65 W/(m K) at 300 K for the conductivity that its lattice would have as a glass, which is roughly the least that it could have.", "In BLYP it is a metal, whose electrons carry and scatter heat, so Slack's estimate is left out."]}, "run_times": {"this_calculation": ["BLYP relaxation in a fixed cell for the elastic constants, 5 runs (8 atoms, 1,573 k-points, spin-polarised): from 37 s (3 steps) to 3.5 min (4 steps) on 16 vCPUs, summing to 9.1 min."]}}